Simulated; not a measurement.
{"material": "amorphous Si₇₃H₁₉C₈ at 1.978 g/cm³", "family": "covalent amorphous films", "design": {"base": "Si", "second": "H", "second_percent": 19, "third": "C", "third_percent": 8, "fourth": null, "fourth_percent": 0, "packing": 87}, "nominal_atomic_percent": {"C": 8.0, "H": 19.0, "Si": 73.0}, "method": "One cell of this glass, which learned potentials quenched from the melt and DFT then relaxed. One cell's values scatter about the glass's. Springs hindered gas molecules from forming while it was hot, and where there is Si they also hinder any O from bonding to C or H. The density is an input. So fast a quench leaves far more dangling bonds than a real film has, and the composition may really crystallise or unmix. VASP then calculated the cells in r²SCAN+rVV10 at one k-point, without spin. A cell counts as relaxed if no force is over 0.15 eV/Å. A learned potential proposes how the ions follow a strain or a field, and directions in which it slides are pinned. That can leave one cell's modulus a fifth too high. The moduli are Voigt's averages, an upper bound. Neighbours are counted within 0.4 Å of the sum of their covalent radii but not across four-membered rings, and their means are over the atoms other than hydrogen. The mean bond length averages each kind of bond's median, and leaves out bonds to hydrogen. The formation energy is from the elements' crystals and molecules, whose runs had their own cutoff and k-meshes, with no correction. The electrons' responses are plain r²SCAN's. The spectrum is of independent electrons on a finer mesh, with the empty bands raised by HSE06's shift. The index is at 633 nm, from ε∞ in a finite field, with that spectrum's dispersion. A defect's absorption can pull a cell's index below √ε∞.", "check_against_measurements": {"summary": "Against measurements on deposited films, at their measured densities, this method's mean error, and its root-mean-square error in a change, were: Young's modulus 15% high and 31% (9 cases, and 4 with no value); index 31% high and 76% (10 cases, and 7 with no value); dielectric constant κ 4% low and 23% (13 cases, and 1 with no value). Over amorphous materials of all sorts, they were 1% high and 2% for 50 bond lengths, and 1% high and 13% for 53 coordination numbers. The index did no better than predicting no change. No formation energy or thermal conductivity was compared.", "properties": {"Young's modulus": {"bar": "missed, with an error in a change of 31%, against a bar of 22% and 143% for predicting no change", "least_change_taken_as_resolved": "37%"}, "dielectric constant κ": {"bar": "missed, with an error in a change of 23%, against a bar of 15% and 40% for predicting no change", "least_change_taken_as_resolved": "27%"}, "mean bond length": {"bar": "missed, with an error in a change of 2.7% among films, against a bar of 2% and 22% for predicting no change", "least_change_taken_as_resolved": "4%"}, "mean coordination number": {"bar": "missed, with an error in a change of 13% (15% among films), against a bar of 10% and 69% for predicting no change", "least_change_taken_as_resolved": "17%"}}, "failed": {"refractive index": "an error in a change of 76%, against a bar of 3.5% and 18% for predicting no change"}}, "caution": "Some of these results are doubtful; see the notes after them.", "atoms_in_the_cell": {"C": 9, "H": 22, "Si": 84}, "density_g_per_cm3": 1.978, "youngs_modulus_gpa": 76.851, "mean_coordination": 3.935, "mean_bond_length_angstrom": 2.315, "formation_energy_ev_per_atom": 0.218, "pressure_gpa": -0.307, "bulk_modulus_gpa": 47.894, "shear_modulus_gpa": 31.175, "failures": [], "structure_from_the_learned_potential": {"cubic_cell_side_angstrom": 12.785, "positions_angstrom": {"C": [[12.195, 10.483, 4.945], [1.391, 8.462, 2.043], [10.785, 0.12, 2.118], [1.764, 1.658, 3.672], [9.464, 0.119, 1.888], [3.154, 7.439, 5.042], [2.706, 8.258, 1.935], [12.053, 2.858, 1.914], [10.968, 6.502, 5.687]], "H": [[11.654, 5.767, 6.11], [11.531, 7.408, 5.456], [1.008, 7.743, 6.754], [11.124, 3.387, 1.693], [12.128, 2.79, 2.998], [1.318, 2.43, 3.049], [0.759, 8.697, 1.186], [12.75, 9.707, 5.472], [0.88, 8.412, 3.003], [0.633, 11.243, 0.765], [2.317, 6.753, 4.872], [11.347, 1.026, 5.491], [11.139, 10.215, 4.898], [2.229, 10.816, 4.607], [10.581, 6.112, 4.745], [10.37, 9.463, 2.566], [0.08, 3.482, 1.534], [0.957, 1.188, 4.241], [11.182, 12.354, 2.975], [2.776, 8.281, 5.625], [12.587, 10.581, 3.934], [12.309, 11.425, 5.481]], "Si": [[4.558, 3.884, 3.66], [6.399, 0.506, 5.658], [1.044, 7.867, 8.236], [8.185, 12.304, 3.107], [10.608, 9.318, 12.103], [12.637, 6.283, 9.391], [7.217, 1.537, 3.751], [7.014, 0.274, 12.019], [8.812, 4.798, 2.733], [4.078, 0.392, 5.459], [5.995, 7.866, 7.243], [2.085, 3.375, 7.026], [10.309, 1.948, 8.277], [4.412, 6.519, 6.154], [5.382, 2.463, 8.914], [2.998, 2.458, 4.856], [11.116, 3.875, 11.224], [1.543, 11.488, 8.776], [10.688, 1.685, 11.976], [3.726, 8.266, 0.334], [2.695, 6.853, 11.507], [0.245, 0.495, 9.477], [9.607, 6.872, 6.926], [12.76, 2.488, 8.172], [3.439, 11.47, 4.026], [8.857, 3.046, 4.554], [11.951, 1.163, 1.075], [5.835, 7.25, 0.955], [8.711, 10.658, 7.15], [11.024, 5.92, 12.407], [0.29, 3.943, 9.947], [5.995, 2.176, 11.115], [5.171, 9.825, 3.689], [0.083, 9.329, 11.443], [0.01, 9.759, 9.06], [4.254, 5.063, 11.477], [9.956, 1.379, 5.93], [8.517, 5.096, 7.946], [2.231, 2.543, 10.659], [8.04, 8.566, 6.291], [2.575, 0.375, 2.517], [5.843, 4.801, 5.362], [10.577, 7.523, 8.926], [8.576, 12.241, 5.427], [9.673, 7.408, 11.059], [6.715, 6.277, 8.781], [4.374, 10.283, 12.094], [7.159, 12.082, 8.402], [4.856, 9.162, 8.787], [9.88, 10.99, 10.6], [3.155, 1.953, 8.547], [5.884, 2.604, 2.23], [0.287, 6.986, 11.572], [3.144, 12.631, 7.503], [5.357, 12.072, 0.51], [7.622, 11.383, 10.548], [3.849, 7.912, 3.375], [5.005, 6.036, 2.738], [4.814, 11.511, 8.605], [6.386, 5.848, 11.997], [6.184, 9.504, 10.722], [10.797, 0.344, 10.056], [9.341, 3.75, 9.688], [1.073, 12.671, 0.745], [8.785, 1.203, 0.491], [9.857, 8.557, 1.491], [1.751, 0.357, 11.317], [7.586, 3.613, 6.438], [4.275, 1.283, 1.207], [7.523, 8.796, 1.808], [3.08, 7.55, 9.234], [7.07, 6.063, 3.841], [3.248, 5.487, 7.881], [7.348, 7.462, 10.695], [4.0, 2.82, 12.171], [10.535, 6.285, 1.882], [3.278, 11.548, 10.453], [4.973, 4.735, 9.22], [10.498, 9.921, 8.624], [7.862, 3.306, 1.083], [7.182, 8.42, 4.137], [7.048, 1.594, 7.591], [7.589, 3.848, 11.558], [6.543, 10.9, 2.146]]}}, "structure_relaxed_by_dft": {"cubic_cell_side_angstrom": 12.785, "positions_angstrom": {"C": [[12.127, 10.389, 5.032], [1.416, 8.51, 2.049], [10.791, 0.138, 2.146], [1.736, 1.704, 3.677], [9.466, 0.072, 1.878], [3.164, 7.429, 5.05], [2.733, 8.265, 1.936], [12.051, 2.914, 1.897], [10.959, 6.48, 5.629]], "H": [[11.677, 5.753, 6.023], [11.503, 7.385, 5.338], [1.036, 7.716, 6.751], [11.131, 3.449, 1.635], [12.1, 2.871, 2.988], [1.295, 2.472, 3.041], [0.791, 8.797, 1.202], [12.714, 9.621, 5.54], [0.903, 8.453, 3.012], [0.606, 11.291, 0.848], [2.312, 6.754, 4.873], [11.302, 0.89, 5.539], [11.069, 10.113, 5.042], [2.16, 10.856, 4.572], [10.498, 6.054, 4.732], [10.426, 9.371, 2.638], [0.105, 3.508, 1.515], [0.918, 1.231, 4.241], [11.191, 12.392, 3.018], [2.789, 8.271, 5.645], [12.469, 10.484, 4.0], [12.259, 11.339, 5.554]], "Si": [[4.608, 3.891, 3.679], [6.359, 0.558, 5.604], [1.052, 7.841, 8.232], [8.181, 12.273, 3.093], [10.69, 9.372, 12.114], [12.712, 6.21, 9.377], [7.252, 1.546, 3.72], [6.997, 0.276, 12.029], [8.758, 4.763, 2.75], [4.054, 0.414, 5.426], [5.996, 7.853, 7.235], [2.082, 3.379, 7.036], [10.305, 1.92, 8.307], [4.415, 6.506, 6.157], [5.365, 2.462, 8.919], [2.992, 2.499, 4.848], [11.135, 3.838, 11.218], [1.537, 11.426, 8.676], [10.678, 1.659, 11.978], [3.756, 8.282, 0.338], [2.755, 6.856, 11.504], [0.261, 0.385, 9.509], [9.655, 6.876, 6.93], [12.773, 2.409, 8.196], [3.383, 11.5, 3.998], [8.894, 3.009, 4.573], [11.936, 1.198, 1.107], [5.876, 7.254, 0.947], [8.689, 10.657, 7.177], [11.107, 5.912, 12.327], [0.322, 3.877, 9.965], [6.023, 2.19, 11.111], [5.144, 9.862, 3.693], [0.177, 9.413, 11.449], [12.761, 9.712, 9.057], [4.326, 5.083, 11.497], [9.926, 1.317, 5.966], [8.533, 5.11, 7.933], [2.271, 2.531, 10.667], [8.059, 8.554, 6.32], [2.558, 0.431, 2.515], [5.872, 4.791, 5.399], [10.667, 7.468, 8.934], [8.493, 12.208, 5.431], [9.723, 7.485, 11.069], [6.728, 6.28, 8.786], [4.358, 10.279, 12.055], [7.161, 12.092, 8.416], [4.87, 9.182, 8.766], [9.856, 10.992, 10.634], [3.146, 1.933, 8.543], [5.908, 2.611, 2.21], [0.342, 7.055, 11.509], [3.145, 12.619, 7.465], [5.309, 12.079, 0.489], [7.607, 11.393, 10.556], [3.86, 7.909, 3.378], [5.07, 6.06, 2.761], [4.808, 11.529, 8.612], [6.459, 5.879, 11.996], [6.188, 9.513, 10.708], [10.801, 0.311, 10.056], [9.364, 3.765, 9.679], [1.063, 12.71, 0.773], [8.779, 1.171, 0.499], [9.843, 8.651, 1.464], [1.724, 0.359, 11.351], [7.605, 3.588, 6.452], [4.273, 1.307, 1.206], [7.505, 8.837, 1.804], [3.104, 7.588, 9.237], [7.096, 6.09, 3.911], [3.258, 5.503, 7.91], [7.397, 7.503, 10.672], [4.033, 2.846, 12.165], [10.207, 6.295, 1.624], [3.221, 11.53, 10.418], [4.984, 4.729, 9.234], [10.461, 9.904, 8.664], [7.875, 3.296, 1.039], [7.2, 8.459, 4.158], [6.979, 1.577, 7.566], [7.627, 3.868, 11.524], [6.495, 10.925, 2.131]]}}, "notes_on_the_results": {"known_limit": "A later test found that the cells of amorphous Si₇₃H₁₉C₈ at 1.978 g/cm³ (a packing of 87) have partly unmixed. On average, Si is 97% of the atoms in a cell's richer half and 52% in the other, where a random mix would give about 80% and 66%. The means over the cells may therefore depend on their size, and needn't be a uniform film's. "}, "run_times": ["melt and quenches on learned NEPs in LAMMPS, and an anneal on PET-MAD-S 1.6, 6 runs (115 to 117 atoms): 3,942 to 7,462 s each on 4 vCPUs (AMD EPYC, Intel Xeon).", "r²SCAN+rVV10 relaxation in VASP, 6 runs (115 to 117 atoms): 365 to 1,398 s each on 16 vCPUs (AMD EPYC, Intel Xeon).", "r²SCAN response to a field in VASP, 2 runs (115 atoms): 1,793 to 3,719 s each on 16 vCPUs (AMD EPYC, Intel Xeon).", "r²SCAN+rVV10 force constants in VASP, 2 runs (115 atoms): 960 to 1,205 s each on 16 vCPUs (AMD EPYC).", "r²SCAN+rVV10 elastic constants in VASP, 6 runs (115 to 117 atoms): 846 to 1,887 s each on 16 vCPUs (AMD EPYC, Intel Xeon).", "HSE06 levels in VASP, 4 runs (115 to 117 atoms): 87 to 241 s each on 16 vCPUs (AMD EPYC, Intel Xeon).", "r²SCAN optical spectrum in VASP, 4 runs (115 to 117 atoms): 437 to 922 s each on 16 vCPUs (AMD EPYC, Intel Xeon).", "r²SCAN response to a field in VASP, with no result, 2 runs: 122 to 141 s each on 16 vCPUs (AMD EPYC)."]}